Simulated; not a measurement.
{"formula": "BaSnO3", "space_group": "R-3", "property": "Bader charges", "method": {"name": "r²SCAN, with Bader's analysis of the density", "program": "our DFT code", "known_error": "In our tests on over 100 crystals, our DFT code's and VASP's mean charges of an element differed by 0.01 e in the median, and by about 0.3 e at most, in perchlorates, where our DFT code's match a calculation with all the electrons."}, "notes": ["A Bader charge is not an oxidation state: in a salt it's usually smaller, and in an alloy it also counts how the atoms share the space.", "Our own script averages the atoms' charges, and gives any maximum of the density on a bond between two like atoms of a non-metal or metalloid to those atoms.", "The values leave out spin–orbit coupling.", "The remaining notes are on the crystal's structure and ground state.", "The gap in r²SCAN is typically 20 to 30% too narrow, by our tests."], "values": {"mean_charges_e": {"Ba": 1.59, "Sn": 2.5, "O": -1.36}, "mean_basin_volumes_Å3": {"Ba": 23.9, "Sn": 10.7, "O": 15.4}}, "structure": {"cell": {"a": 5.69, "c": 17.312}, "sites": [["Ba", "6c", 0, 0, 0.1284], ["Sn", "6c", 0, 0, 0.3389], ["O", "18f", 0.0095, 0.4166, 0.9306]], "relaxed_in": "r²SCAN", "starting_structure": "a calculated one from the Open Quantum Materials Database"}, "ground_state": {"method": "r²SCAN", "program": "our DFT code", "energy_above_hull_meV_per_atom": 113, "magnetic_order": "none"}, "notes_on_the_results": {"notes": ["The remaining notes are on the crystal's structure and ground state.", "The crystal lies 113 meV per atom above another structure of this formula, a measured one (COD 1538370) in space group Pm-3m."]}, "run_times": {"this_property": ["Our DFT code, r²SCAN single point with Bader charges (10 atoms, 245 k-points): 12 s on 4 vCPUs (AMD EPYC)."]}}